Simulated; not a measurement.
{"formula": "SrUF6", "space_group": "Fm-3m", "property": "orbital make-up of the electronic states", "method": {"name": "r²SCAN+U (U = 1 eV on uranium), with Löwdin's projections of the states", "program": "dft", "known_error": "We haven't tested it with a U on an f shell, and without a U another choice of orbitals often changes a share by 10 to 60% of itself, and typically moves a centre by 0.1 eV, or by 0.3 for an early metal's d and 0.7 for a metal's p."}, "notes": ["The DFT code projects the states on free atoms' orbitals, made orthogonal by Löwdin's method, and our own script averages over energy, so counts and shares are approximate.", "A shell's centre is the mean energy of the middle 80% of its filled states, over all its element's atoms, and its marks are the means around their 10% and 90% points. Its count includes its share of the bonds, so a formally empty shell has one too.", "What a shell has below the lowest energy that is counted, as in the 2s bands of N, O and F, is left out, so its count can be short.", "Energies are from the valence-band top, and states are counted down to −12 eV. A shell may have gaps between its marks, so its centre is a mean and needn't be a level. Weight in a distant band can pull a mark far out, and the centre too.", "The U lowers the filled states of the shell that it acts on and raises the empty ones, so these figures depend on its size.", "In reality the 5f states of U are much changed by spin–orbit coupling and by correlation, which are left out, so their figures are only a rough guide.", "The shares of the highest filled and the lowest empty state are means over any states that are degenerate with them. Those within 0.3 eV can differ, since a flatter band nearby can outweigh that state.", "The rest of the states lies in shells that aren't named, such as most elements' outer s, or in no orbital, as between the atoms. Most metals' empty p shells aren't projected on, so their neighbours' counts and shares take in part of that weight.", "The empty d shell of Sr is projected on for the shares, and not for the counts.", "The d shells of Sr and U are wide enough to take in part of the neighbours' states, so their weight in the filled states can be too high.", "The remaining notes are on the crystal's structure and ground state.", "The ground state's moments on uranium are the spins alone, without the orbital moments that spin–orbit coupling brings. The real moments on uranium, and their order, may be quite different, or they may vanish.", "In our tests on UO₂, CeO₂ and CeF₃, the gap in r²SCAN+U was about 1 to 3 eV too narrow (against the measured gaps in Chen and Kaltsoyannis, J. Phys. Chem. C 126, 11426, 2022; Lukens et al., Chemical Science, 2023; and Itoh et al., Journal of Luminescence, 2009).", "With spin–orbit coupling a gap in r²SCAN+U is usually too narrow, so it needn't be nearer the real one than the gap without.", "r²SCAN+U can choose the wrong magnetic order, or give one to a crystal that really has none."], "caution": "The crystal's structure or ground state is in some doubt; see the notes after the results.", "values": {"filled_shells": {"U 6d": {"electrons_per_atom": 1.1, "centre_eV": -5.55, "lower_mark_eV": -6.3, "upper_mark_eV": -5.2}, "U 5f": {"electrons_per_atom": 2.6, "centre_eV": -1.27, "lower_mark_eV": -5.0, "upper_mark_eV": 0.0}, "F 2p": {"electrons_per_atom": 5.5, "centre_eV": -4.89, "lower_mark_eV": -5.9, "upper_mark_eV": -4.3}}, "shares_within_0.3_eV_of_the_valence_band_top_percent": {"U 5f": 94, "F 2p": 5, "the rest": 1}, "shares_within_0.3_eV_of_the_conduction_band_bottom_percent": {"U 5f": 91, "F 2p": 7, "the rest": 2}, "shares_of_the_highest_filled_state_percent": {"U 5f": 92, "F 2p": 8, "the rest": 1}, "shares_of_the_lowest_empty_state_percent": {"U 5f": 91, "F 2p": 6, "Sr 4d": 1, "the rest": 2}, "other_spins_edge_below_the_valence_band_top_eV": 4.12, "other_spins_edge_above_the_conduction_band_bottom_eV": 0.63, "top_and_bottom_have_opposite_spins": false}, "structure": {"cell": {"a": 9.212}, "sites": [["Sr", "4a", 0, 0, 0], ["U", "4b", 0.5, 0.5, 0.5], ["F", "24e", 0.2624, 0, 0]], "relaxed_in": "r²SCAN+U (U = 1 eV on uranium)", "starting_structure": "a calculated one from the Alexandria database"}, "ground_state": {"method": "r²SCAN+U", "program": "dft", "energy_above_hull_meV_per_atom": 98, "magnetic_order": "ferromagnetic", "kind_of_order_is_decided_in_this_method": false}, "notes_on_the_results": {"notes": ["The remaining notes are on the crystal's structure and ground state.", "The magnetic order is undecided, since the lowest states are too close to rank with confidence.", "An order of the f orbitals strains the crystal by up to 2.0% and shifts atoms by up to 0.02 Å, which is averaged out in the structure that is given.", "The electrons with a U may settle in several states, and this is the lowest that a search found in this cell. An order of f orbitals can distort a crystal far more here than it really does."]}, "run_times": {"this_property": ["r²SCAN+U single point with density of states, 2 runs (8 atoms, 5×5×5 k-mesh, 11×11×11 k-mesh for the density of states, spin-polarised): 15 to 23 s each on 16 vCPUs.", "Of these, the runs added for the analysis of the shells (methods run: r²SCAN+U) used 4.0 vCPU-minutes.", "Of these, the runs added for the analysis of the band edges (methods run: r²SCAN+U) used 6.1 vCPU-minutes.", "A calculation may also rest on runs that weren't added for it."]}}